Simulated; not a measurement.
{"formula": "In2TeSe2", "space_group": "I4_1md", "property": "point defect", "of": {"defect": "interstitial H"}, "method": {"name": "DD-RSH-CAM supercell at one k-point, with the atoms held where r²SCAN+rVV10 left them after a search in PBEsol, and corrected for its size", "program": "VASP 6.6.1, with our DFT code for the band gap and the permittivities, and pydefect 0.10.1 for the correction", "known_error": "Hydrogen's levels were 0.13 eV from measured ones on average in eight semiconductors."}, "notes": ["Charges from +1 to −1 were calculated, in a supercell of 50 atoms whose images lie 11.4 Å apart. There, at one mean-value k-point, away from Γ, VASP relaxed eleven defect structures with PBEsol, and then, with r²SCAN+rVV10, the best at each charge that the defect held. A relaxation stops, often at its first step in the second functional, once it is predicted to gain under 4 meV more in the first or 8 meV in the second, and that gain is counted. One that runs out of steps may have up to 50 meV left. The size correction (after Kumagai and Oba) uses a static permittivity of 7.5 to 9.4 by axis.", "VASP then ran DD-RSH-CAM on four of the defect's structures and on the perfect cell, with the atoms held. Those are the states that were stable in r²SCAN or might become so, and the hybrid hasn't tested any other charge. The valence-band top is the perfect cell's highest level, moved by r²SCAN's step from its k-point to the true top, and the gap of 2.7 eV is DD-RSH-CAM's by our DFT code. These values leave out spin–orbit coupling, which narrows the ground state's gap by 0.16 eV. DD-RSH-CAM's share of exact exchange falls from 100% at short range to 17% at long range, which is the inverse of the crystal's electronic permittivity, and is half way between at 0.4 Å.", "Only its likeliest places were calculated, so a lower one may have been missed. Only the nearest neighbours are listed, so longer bonds may be left out.", "The remaining notes are on the crystal's structure and ground state.", "The gap in r²SCAN+rVV10 is typically 20 to 30% too narrow, by our tests.", "With spin–orbit coupling a gap in r²SCAN+rVV10 is usually too narrow, so it needn't be nearer the real one than the gap without."], "structure": {"cell": {"a": 7.698, "c": 11.441}, "sites": [["In", "8b", 0, 0.2301, 0], ["Te", "4a", 0, 0, 0.5944], ["Se", "8b", 0, 0.2458, 0.2265]], "relaxed_in": "r²SCAN+rVV10", "starting_structure": "a calculated one, made by putting other elements into a structure from the Materials Project or the Crystallography Open Database and relaxing it with the learned potential PET-OMat"}, "values": {"host_band_gap_eV": 2.7, "stable_charges": [1, -1], "transition_levels": [{"charges": "+1/-1", "above_valence_band_eV": 1.92, "below_conduction_band_eV": 0.78}]}, "ground_state": {"method": "r²SCAN+rVV10", "program": "our DFT code", "energy_above_hull_meV_per_atom": 9, "magnetic_order": "none"}, "notes_on_the_results": {"notes": ["As the Fermi level rises through the gap, the defect's charge goes from +1 to −1. (+1/−1) lies 1.92 eV above the valence-band top and 0.78 eV below the conduction-band bottom. It takes more than one electron at once (negative U), and there the charge 0 lies 0.27 eV higher.", "Counting from the valence-band top, the study from r²SCAN+rVV10's energies, in HSE06's gap of 2.2 eV, has (+1/−1) at 1.53 eV. That puts (+1/−1) 0.67 eV below HSE06's conduction-band bottom.", "At a charge of +1, it has 1 Te at 1.68 Å. At a charge of −1, it has 1 In at 1.81 Å, and one Te atom has moved 1.0 Å away from it."]}, "run_times": {"this_property": ["Our DFT code, r²SCAN DFPT permittivity and Born charges with their ground state (10 atoms, 75 k-points, further k-points of its own for the field's response): 31 s on 16 vCPUs (AMD EPYC).", "Our DFT code, RPA@r²SCAN dielectric matrix at one q-point with its ground state (10 atoms, 1 k-point, 1,414 empty bands, 150 eV screening cutoff): 32 s on 16 vCPUs (Intel Xeon).", "Our DFT code, DD-RSH-CAM single point (10 atoms, 3×3×3 k-mesh): 65 s on 16 vCPUs (Intel Xeon).", "Our DFT code, DD-RSH-CAM's screened stand-in single point with band energies (10 atoms, 3×3×3 k-mesh, bands at 1 k-point): 80 s on 16 vCPUs (Intel Xeon).", "Our DFT code, r²SCAN single point, 2 runs (10 atoms): 5 s (3×3×3 k-mesh) and 22 s (5×5×5 k-mesh) on 4 vCPUs.", "Our DFT code, r²SCAN single point with band energies (10 atoms, 3×3×3 k-mesh, bands at 42 k-points): 10 s on 16 vCPUs (Intel Xeon).", "Our DFT code, r²SCAN single point with band energies, 2 runs (10 atoms): 6 s (3×3×3 k-mesh, bands at 3 k-points) and 13 s (75 k-points, bands at 4 k-points) on 4 vCPUs.", "Our DFT code, HSE06 single point with band energies (10 atoms, 3×3×3 k-mesh, bands at 1 k-point): 40 s on 16 vCPUs (Intel Xeon).", "Our DFT code, r²SCAN DFPT Γ-point phonons, permittivity and Born charges with their ground state (10 atoms, 75 k-points, further k-points of its own for the field's response): 46 s on 16 vCPUs (AMD EPYC).", "pydefect, finite-size charge corrections, 18 runs: 2 to 3 s each on 4 vCPUs, summing to 45 s.", "Its runs, timed or not, include those on the perfect crystal, and the semilocal search for the defect's structures."]}}